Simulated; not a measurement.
{"formula": "Sr2TaN3", "space_group": "C2/c", "property": "point defect", "of": {"defect": "Sr vacancy", "site": ["Sr", "8f", 0.2445, 0.2013, 0.8594]}, "method": {"name": "HSE06 supercell at one k-point, with the atoms held where r²SCAN left them after a search in PBEsol, and corrected for its size", "program": "VASP 6.6.1, with our DFT code for the band gap and the permittivities, and pydefect 0.10.1 for the correction", "known_error": "This sort of defect wasn't checked systematically, but donors' levels deeper than 0.1 eV were 0.3 eV from measured ones on average, and anion vacancies' 0.5 eV."}, "notes": ["VASP then ran HSE06 on three of the defect's structures and on the perfect cell, with the atoms held. Those are the states that were stable in r²SCAN or might become so, and the hybrid hasn't tested any other charge. The valence-band top is the perfect cell's highest level, moved by r²SCAN's step from its k-point to the true top, and the gap of 3.5 eV is HSE06's by our DFT code. These values leave out spin–orbit coupling, which hardly changes the ground state's gap.", "Only the nearest neighbours are listed, so longer bonds may be left out.", "The remaining notes are on the crystal's structure and ground state.", "The gap in r²SCAN is typically 20 to 30% too narrow, by our tests."], "caution": "Some of these results are doubtful; see the notes after them.", "structure": {"cell": {"a": 6.014, "b": 11.276, "c": 12.593, "beta": 92.23}, "sites": [["Sr", "8f", 0.2309, 0.116, 0.4234], ["Sr", "8f", 0.2445, 0.2013, 0.8594], ["Ta", "8f", 0.2347, 0.4982, 0.3364], ["N", "4e", 0, 0.5822, 0.25], ["N", "4e", 0, 0.9999, 0.25], ["N", "8f", 0.1714, 0.3373, 0.3745], ["N", "8f", 0.2117, 0.0934, 0.0411]], "relaxed_in": "r²SCAN", "starting_structure": "a measured one from the Crystallography Open Database"}, "values": {"host_band_gap_eV": 3.51, "stable_charges": [0, -2], "further_charges_may_be_stable": true, "transition_levels": [{"charges": "0/-2", "above_valence_band_eV": 1.1, "below_conduction_band_eV": 2.41}]}, "ground_state": {"method": "r²SCAN", "program": "our DFT code", "energy_above_hull_meV_per_atom": 0, "magnetic_order": "none"}, "notes_on_the_results": {"notes": ["Charges from +2 to −2 were calculated, in a supercell of 72 atoms whose images lie 10.6 Å apart. There, at one mean-value k-point, away from Γ, VASP relaxed 30 defect structures with PBEsol, and then, with r²SCAN, the best at each charge that the defect held. A relaxation stops, often at its first step in the second functional, once it is predicted to gain under 4 meV more in the first or 8 meV in the second, and that gain is counted. One that runs out of steps may have up to 50 meV left. The size correction (after Kumagai and Oba) uses a static permittivity of 12.4 to 15.8 by axis. Of two sites it is on the one that is lowest at a charge of −2, by 0.47 eV in PBEsol. Its other charges were started only there, and on another site its levels may differ.", "As the Fermi level rises through the gap, the defect's charge goes from 0 to −2. (0/−2) lies 1.10 eV above the valence-band top and 2.41 eV below the conduction-band bottom. It takes more than one electron at once (negative U), and there the charge −1 lies 0.37 eV higher. No positive state was found to be stable in the gap.", "Counting from the valence-band top, the study from r²SCAN's energies, in the same gap, has (0/−2) at 1.03 eV.", "At a charge of −2, its 6 nearest N (at first 2.60 to 3.14 Å away) move by 0.1 to 0.6 Å outwards. At a charge of 0, one N atom nearby moves 1.0 Å away from the site, and then has 1 N at 1.57 Å, while 2 other N atoms move 0.7 to 0.9 Å.", "At a charge of −1, HSE06 leaves a force of 0.9 eV/Å, net of any in the perfect cell, on an atom of a localised state that misses being stable by 0.37 eV, so that state might gain up to some tenths of an eV by relaxing.", "At a charge of 0 at least one starting structure didn't settle, or rearranged the whole cell, and is left out. At a charge of 0 or above, the vacancy's holes can bond the anions around it in many ways. So further starting structures brought those anions together, or moved one towards the empty site. The most promising new structures, if any, were also relaxed in r²SCAN, and count where it finds them clearly lower. A still lower one isn't ruled out. At a charge of +1, r²SCAN's own state would be stable. It is left out, since this method can't put a further hole's energy on the same footing as the trapped first one's, so the defect may well turn positive.", "The study in r²SCAN has these doubts, which the hybrid hasn't tested. With the Fermi level at the valence-band top, Ta on Sr's site and a distant vacancy of Ta together cost 6.3 eV less, so there this vacancy may turn into such a pair.", "HSE06 often makes so wide a gap too narrow, by a few tenths of an eV or, in the widest, by over 2 eV, so levels may lie further from one edge or both than is given, and one just inside the true gap may be missed.", "The remaining notes are on the crystal's structure and ground state.", "An estimate puts this formula's other structure higher. It rests on a stored DFT result in our DFT code's r²SCAN+rVV10, shifted by a fit to the scale of our DFT code's r²SCAN. Only the shift depends on a structure that a learned potential relaxed."]}, "run_times": {"this_property": ["Our DFT code, r²SCAN single point (24 atoms, 24 k-points): 18 s on 4 vCPUs (AMD EPYC).", "Our DFT code, HSE06 single point with band energies (24 atoms, 24 k-points, bands at 6 k-points): 3.8 min on 16 vCPUs (AMD EPYC).", "Our DFT code, r²SCAN single point with band energies (24 atoms, 50 k-points, bands at 4 k-points): 10 s on 16 vCPUs (AMD EPYC).", "Our DFT code, r²SCAN DFPT Γ-point phonons, permittivity and Born charges with their ground state (24 atoms, 40 k-points, further k-points of its own for the field's response): 67 s on 16 vCPUs (AMD EPYC).", "pydefect, finite-size charge corrections, 31 runs: 2 to 4 s each on 4 vCPUs (AMD EPYC), summing to 82 s.", "Its runs, timed or not, include those on the perfect crystal, and the semilocal search for the defect's structures."]}}